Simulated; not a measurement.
{"material": "amorphous Mo₅₄B₄₀W₆", "nominal_atomic_percent": {"B": 40.0, "Mo": 54.0, "W": 6.0}, "how_its_cells_were_made": "The learned potential PET-MAD-S 1.6 cooled 6 melts of about 100 atoms (starting temperature 3600 to 4100 K) at 100 to 110 K/ps, with its pressure corrected to DFT's, to 45% of their starting temperature, and then to 300 K in a few ps. VASP, in r²SCAN at one k-point, without spin, then relaxed each glass's atoms and volume at 0 K. So fast a quench leaves more disorder than a real glass has, and the composition may really crystallise or unmix.", "cell": "Number 5 of 6. One cell's values scatter about the glass's.", "atoms_in_the_cell": {"B": 40, "Mo": 54, "W": 6}, "structure": {"method": "A learned potential's quench, relaxed in r²SCAN by VASP.", "cubic_cell_side_angstrom": 10.635, "positions_angstrom": {"B": [[7.25, 2.61, 1.48], [6.47, 2.85, 7.91], [0.6, 3.34, 8.0], [1.21, 7.93, 2.5], [4.27, 9.92, 1.18], [9.07, 5.65, 7.67], [6.55, 6.5, 4.96], [7.01, 4.48, 1.55], [5.96, 8.28, 5.21], [0.69, 9.82, 10.26], [8.77, 4.8, 9.22], [1.56, 8.62, 6.95], [10.06, 0.0, 3.88], [2.44, 7.17, 6.36], [9.43, 7.59, 5.31], [1.96, 2.32, 2.44], [4.15, 0.6, 4.15], [3.67, 2.05, 10.43], [2.49, 4.89, 9.1], [10.31, 4.39, 2.36], [1.44, 10.4, 6.39], [6.37, 5.01, 5.91], [2.96, 7.12, 2.18], [1.27, 3.82, 2.51], [9.89, 1.23, 1.07], [6.19, 8.87, 3.51], [3.7, 5.02, 4.96], [9.52, 3.11, 5.14], [7.81, 9.3, 8.24], [8.28, 7.04, 0.82], [4.93, 6.39, 8.86], [5.77, 1.49, 6.78], [7.78, 9.84, 6.43], [3.76, 0.24, 10.48], [6.71, 10.22, 9.28], [8.35, 1.69, 0.45], [5.37, 5.57, 1.87], [5.23, 10.26, 2.82], [5.09, 1.96, 5.21], [6.28, 7.37, 8.45]], "Mo": [[6.42, 6.14, 10.56], [0.2, 6.59, 6.56], [1.4, 1.04, 0.41], [0.33, 5.36, 9.17], [2.42, 8.57, 0.45], [2.61, 10.08, 8.58], [1.16, 5.84, 1.57], [6.23, 0.37, 0.63], [8.49, 5.39, 5.36], [9.06, 10.32, 10.12], [10.15, 2.75, 10.03], [5.71, 4.48, 3.95], [8.28, 0.8, 2.56], [5.63, 9.49, 7.33], [9.92, 6.73, 3.27], [3.55, 0.93, 6.49], [9.78, 9.29, 7.06], [8.4, 9.13, 4.23], [7.79, 0.95, 7.85], [7.27, 3.29, 9.97], [10.51, 2.13, 3.12], [0.62, 8.88, 4.73], [5.08, 1.24, 8.86], [9.06, 5.11, 0.77], [2.48, 2.44, 8.51], [5.09, 3.44, 0.99], [3.42, 9.04, 5.65], [5.19, 8.05, 1.61], [0.45, 8.23, 8.9], [2.27, 4.83, 6.77], [10.32, 7.74, 0.61], [2.78, 7.1, 8.47], [5.89, 1.98, 3.12], [2.14, 6.67, 4.29], [7.22, 2.82, 5.65], [4.57, 4.04, 9.15], [4.71, 3.64, 6.6], [2.99, 9.29, 2.99], [3.63, 6.12, 0.14], [8.54, 7.25, 9.21], [3.16, 2.85, 4.47], [7.83, 8.89, 1.65], [3.33, 4.72, 2.66], [8.4, 3.76, 3.22], [7.66, 7.56, 6.67], [0.18, 0.86, 8.32], [4.69, 7.03, 3.82], [9.38, 0.88, 5.66], [6.28, 0.06, 4.96], [2.24, 3.62, 0.34], [9.2, 3.38, 7.45], [7.29, 6.46, 2.79], [4.75, 6.56, 6.44], [4.93, 8.81, 9.76]], "W": [[0.0, 9.87, 1.99], [6.85, 5.16, 7.95], [1.73, 0.59, 4.21], [3.68, 1.24, 1.95], [0.92, 2.37, 6.04], [0.48, 4.58, 4.49]]}}, "density": {"method": "The volume that VASP's r²SCAN gave after the learned potential's quench.", "known_error": "Against 31 measured amorphous metals it was 3% high on average, and its root-mean-square error in a change was 9%.", "g_per_cm3": 9.27}, "resistivity": {"method": "Calculated by the Kubo–Greenwood formula, in r²SCAN without spin, by our plane-wave PAW DFT code, at 500 eV on a shifted 3×3×3 mesh. The formula's delta function is broadened to a half-width of 0.1 eV at 1/e of its height. The conductivity is averaged over the axes. The structure is VASP's relaxed one, with no thermal motion, so the temperature enters only by the Fermi function. Spin–orbit coupling, localisation beyond the cell, and a real sample's impurities, voids and surfaces are left out.", "known_error": "It narrowly missed our bar on 93 measured amorphous metals with under 40% of Mn, Fe and Co. It was about 10% low on average, and the root-mean-square error of the logarithm was 26% (32% among films), against 53% for one constant. By a split made afterwards, the 71 that are based on transition metals give 21% against 28%, with 83% of clearly different pairs in the right order, where our bar is 85%. All ten that measure over 300 µΩ cm came out at 0.4 to 0.7 of that. Only one of the 93 held nitrogen, and none was a boride or phosphide of an early transition metal.", "cautions": ["Some of these results are doubtful; see the notes after them."], "at_300_k_microohm_cm": 146.0, "at_other_broadenings_microohm_cm": {"0.05 eV": 135.0, "0.2 eV": 150.0, "0.4 eV": 140.0}, "notes_on_the_results": {"cautions": ["In this cell, the program found no broadening at which the conductivity is level at 300 K.", "Among the checked alloys that were calculated at 100 to 200 µΩ cm, one constant did as well as this method (22%), so a small difference from another such alloy may not be real."]}}, "density_of_states": {"method": "Our sums over the same levels, in r²SCAN without spin, by our plane-wave PAW DFT code, each broadened by exp(−x²/s²) with s = 0.15 eV, and counting both spins.", "known_error": "It wasn't checked against measurements. A measured Sommerfeld coefficient is larger than the bare one, by the electrons' coupling to vibrations and spins.", "at_the_fermi_level_per_ev_and_atom": 0.48}, "run_times": ["r²SCAN ground state and Kubo–Greenwood sums in our DFT code (100 atoms): 117 s on 16 vCPUs (AMD EPYC)."]}